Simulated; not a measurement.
{"formula": "Ag6ZnAl5", "space_group": "C2/m", "property": "electric field gradients and quadrupole couplings", "method": {"name": "r²SCAN", "program": "dft", "known_error": "In our tests on 74 crystals, 83 quadrupole couplings of various elements lay typically 10% from the measured ones, and within 25% four times in five, though small ones can be far off."}, "notes": ["The gradients are for atoms at rest. Vzz is the tensor's principal value of largest size. A coupling is the size of eQVzz/h, for the isotope's tabulated quadrupole moment Q (Stone, IAEA, INDC(NDS)-0833, 2021). A site's number counts its element's sites in the structure's order."], "caution": "Some of these results are doubtful; see the notes after them.", "values": {"sites": {"Ag1": {"Vzz_1e21_V_per_m2": -1.46, "asymmetry": 0.38}, "Ag2": {"Vzz_1e21_V_per_m2": -1.47, "asymmetry": 0.67}, "Zn": {"Vzz_1e21_V_per_m2": -1.56, "asymmetry": 0.51, "isotope": "67Zn", "quadrupole_coupling_size_MHz": 4.61, "highest_NQR_line_MHz": 1.32}, "Al1": {"Vzz_1e21_V_per_m2": -0.92, "asymmetry": 0.32, "Vzz_axis": "at 33° to its shortest bond (to Ag)", "isotope": "27Al", "quadrupole_coupling_size_MHz": 3.25, "highest_NQR_line_MHz": 0.956}, "Al2": {"Vzz_1e21_V_per_m2": -0.91, "asymmetry": 0.04, "Vzz_axis": "at 33° to its shortest bond (to Ag)", "isotope": "27Al", "quadrupole_coupling_size_MHz": 3.21, "highest_NQR_line_MHz": 0.963}, "Al3": {"Vzz_1e21_V_per_m2": -0.91, "asymmetry": 0.82, "Vzz_axis": "at 33° to its shortest bond (to Ag)", "isotope": "27Al", "quadrupole_coupling_size_MHz": 3.24, "highest_NQR_line_MHz": 0.884}}}, "structure": {"cell": {"a": 9.101, "b": 8.631, "c": 5.068, "beta": 101.13}, "sites": [["Ag", "4i", 0.2507, 0, 0.7479], ["Ag", "8j", 0.2488, 0.3329, 0.7504], ["Zn", "2a", 0, 0, 0], ["Al", "2d", 0, 0.5, 0.5], ["Al", "4g", 0, 0.332, 0], ["Al", "4h", 0, 0.1655, 0.5]], "relaxed_in": "r²SCAN", "starting_structure": "a calculated one from the Alexandria database"}, "ground_state": {"method": "r²SCAN", "program": "dft", "energy_above_hull_meV_per_atom": 34, "magnetic_order": "none"}, "notes_on_the_results": {"notes": ["By Löwdin's projections, Al1's p orbital along the axis of Vzz holds 0.99 electrons, and the two across it 0.74 each on average; Al2's p orbital along the axis of Vzz holds 0.99 electrons, and the two across it 0.79 each on average; Al3's p orbital along the axis of Vzz holds 0.99 electrons, and the two across it 0.83 each on average. These counts move charge from anions to cations, so they compare only between sites with like neighbours, and to about 0.03 electron. In our tests such counts followed large changes of a gradient, but not always those of about 10%.", "At Ag1, Ag2 and Zn, a coarser mesh of k-points may change the gradient by up to a quarter, or by 0.04 × 10²¹ V/m² where it is small.", "Where the asymmetry is near 1, Vzz's sign and axis say little."]}, "run_times": {"this_property": ["r²SCAN single point with electric field gradients, 2 runs (12 atoms): 13 s (480 k-points) and 20 s (1,008 k-points) on 16 vCPUs.", "r²SCAN single point (12 atoms, 480 k-points): 14 s on 16 vCPUs (AMD EPYC).", "Together these used 13 vCPU-minutes."]}}